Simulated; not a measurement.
{"formula": "V2CAs", "space_group": "P6_3/mmc", "property": "sound speeds, the Debye temperature, and rough estimates of the thermal conductivity", "method": {"name": "Christoffel's equation for sound, starting from the crystal as relaxed in revPBE+D3", "program": "dft", "run_in": "revPBE+D3", "by_quantity": ["Debye temperature, longitudinal speed of sound, transverse speed of sound: revPBE+D3, from the elastic constants"], "in_general": "The elastic constants, from strained cells in the ground state's own method, give the speeds and the Debye temperature. Cahill's model gives the conductivity of a glass, and Slack's formula a rough one for the crystal, with no scattering calculated and the anharmonicity guessed from Poisson's ratio. In our test on 51 measured crystals, with r²SCAN's elastic constants, Slack's was typically off by a factor of 2.6, either way. The ground state's own program gives the stresses. Our own scripts fit the elastic constants to them, and apply the published formulas."}, "values": {"longitudinal_sound_speed_of_a_polycrystal_in_km/s": 7.72, "shear_sound_speed_of_a_polycrystal_in_km/s": 4.47, "Debye_mean_of_the_sound_speeds_in_km/s": 4.91, "highest_sound_speed_in_any_direction_in_km/s": 8.28, "lowest_sound_speed_in_any_direction_in_km/s": 3.66, "acoustic_impedance_of_a_polycrystal_in_MRayl": 53.8, "Debye_temperature_from_the_elastic_constants_in_K": 652, "least_lattice_thermal_conductivity_at_300_K_by_Cahill's_model_in_W/(m_K)": 1.41, "lattice_thermal_conductivity_at_300_K_by_Slack's_formula_in_W/(m_K)": null}, "structure": {"cell": {"a": 3.043, "c": 11.228}, "sites": [["V", "4f", "1/3", "2/3", 0.5922], ["C", "2a", 0, 0, 0], ["As", "2c", "1/3", "2/3", 0.25]], "relaxed_in": "revPBE+D3", "starting_structure": "a calculated one from the Materials Project"}, "notes_on_the_results": {"notes": ["Sound, from the elastic constants by the DFT code's revPBE+D3: in a polycrystal 7.72 km/s lengthwise and 4.47 in shear, from a bulk modulus of 230 GPa, a shear modulus of 139 GPa and a density of 6.96 g/cm³. Its acoustic impedance is 53.8 MRayl.", "The three waves' speeds in km/s are 7.28, 5.42 and 4.18 along a; 7.22, 5.42 and 5.42 along c. Over all directions they range from 3.66 to 8.28.", "Debye temperature: 652 K, from a mean speed of 4.91 km/s, which is over the single crystal's directions and weights the slowest waves most.", "Cahill's model gives 1.41 W/(m K) at 300 K for the conductivity that its lattice would have as a glass, which is roughly the least that it could have.", "In revPBE+D3 it is a metal, whose electrons carry and scatter heat, so Slack's estimate is left out."]}, "run_times": {"this_calculation": ["revPBE+D3 relaxation in a fixed cell for the elastic constants, 4 runs (8 atoms, 2,904 k-points): from 12 s (3 steps) to 40 s (4 steps) on 16 vCPUs (AMD EPYC), summing to 1.8 min."]}}